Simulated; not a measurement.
{"formula": "La5PdCu2", "space_group": "I4/mcm", "property": "plasma frequency and Fermi velocity", "method": {"name": "r²SCAN", "program": "The DFT code and BoltzTraP2 26.3.1", "known_error": "In our tests on 28 metals, its plasma frequencies missed the measured ones by 13% in the median and were mostly too high, most of all in the magnets Fe and FeSn, at 1.7 and 2.6 times the measured."}, "notes": ["BoltzTraP2 interpolated the bands from 593 irreducible k-points. The sums over the Fermi surface are at 300 K, without spin–orbit coupling. The plasma frequency is Drude's, unscreened. All electrons are taken to have one mean free path λ, which isn't calculated. Correlations that make electrons heavier are left out.", "These are the figures of the magnetic order that is given, and can change much with that order."], "values": {"plasma_frequency_eV": 1.78, "rms_fermi_velocity_1e5_m_per_s": 1.87, "resistivity_times_mean_free_path_1e-16_ohm_m2": 32.2, "lowest_plasma_frequency_eV": 1.58, "highest_plasma_frequency_eV": 1.87, "resistivity_times_mean_free_path_along_best_axis_1e-16_ohm_m2": 29.0, "resistivity_times_mean_free_path_along_worst_axis_1e-16_ohm_m2": 41.3}, "structure": {"cell": {"a": 7.381, "c": 16.344}, "sites": [["La", "4c", 0, 0, 0], ["La", "16l", 0.1719, 0.6719, 0.1503], ["Pd", "4a", 0, 0, 0.25], ["Cu", "8h", 0.3844, 0.8844, 0]], "relaxed_in": "r²SCAN", "starting_structure": "a calculated one from the Alexandria database"}, "ground_state": {"method": "r²SCAN", "program": "dft", "energy_above_hull_meV_per_atom": 52, "magnetic_order": "antiferromagnetic"}, "notes_on_the_results": {"notes": ["The plasma frequency is 1.87 eV in the ab plane and 1.58 along c, with a root mean square of 1.78. On their own k-mesh, these sums have 0.96 states per eV and atom at the Fermi level.", "The resistivity times λ is 29.0 × 10⁻¹⁶ Ω m² in the ab plane and 41.3 along c, with a harmonic mean of 32.2.", "The remaining notes are on the crystal's structure and ground state.", "Each spin is spread over several atoms or lies between them. The spin density's absolute value adds up to 1.75 μB per formula unit, and the moments within atomic spheres, without their signs, to 0.12. The state that counts as parallel spins has a net moment of 1.86 μB per formula unit. DFT often gives a metal weak moments that the real one lacks, so this one's may not be real."]}, "run_times": {"this_property": ["r²SCAN single point with band energies, 2 runs (16 atoms, 200 k-points, spin-polarised): 7.2 min (bands at 102 k-points) and 14 min (bands at 45 k-points) on 4 vCPUs (Intel Xeon).", "r²SCAN single point with band energies, 6 runs (16 atoms, 200 k-points, spin-polarised): from 2.2 min (bands at 297 k-points) to 5.9 min (bands at 320 k-points) on 16 vCPUs (Intel Xeon), summing to 23 min.", "BoltzTraP2, band interpolation and Boltzmann transport, 4 runs (16 atoms): from 5 s (24 bands, 45 irreducible k-points) to 9 s (24 bands, 593 irreducible k-points) on 4 vCPUs, summing to 26 s.", "Together these used 7.6 vCPU-hours."]}}